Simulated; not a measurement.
{"formula": "RbPbScBr6", "space_group": "P-31c", "property": "effective masses", "method": {"name": "r²SCAN+rVV10 without spin–orbit coupling or phonons, as the bare bands' conductivity masses, averaged over each edge's carriers at 300 K", "program": "The DFT code and BoltzTraP2 26.3.1"}, "notes": ["A carrier's mass is the harmonic mean over directions.", "The distance to the next band is the least at one k-point, among the states within 0.1 eV of the edge.", "A density-of-states mass gives the effective density of states at 300 K, and can lie under the conductivity mass where a band isn't parabolic.", "Spin–orbit coupling on its heavy atoms can change the masses markedly.", "Values are capped at 50 mₑ. A heavier mass is only rough, and the interpolation's noise can make it far too light.", "Coordinates of k are in the reciprocal axes of the conventional cell.", "The remaining notes are on the crystal's structure and ground state.", "The gap of a halide in r²SCAN+rVV10 is typically 25 to 35% too narrow, by our tests.", "With spin–orbit coupling a gap in r²SCAN+rVV10 is usually too narrow, so it needn't be nearer the real one than the gap without."], "caution": "Some of these results are doubtful; see the notes after them.", "values": {"electron_mass_mₑ": 37, "electron_masses_by_direction_mₑ": {"in the ab plane": 32, "along c": "over 50"}, "electron_density_of_states_mass_mₑ": 29, "effective_density_of_conduction_states_at_300_K_per_cm3": 3.8e+21, "conduction_bottom_at": "near k = (0.41, −0.2, 0.03)", "distance_to_the_next_conduction_band_eV": 0.0, "hole_mass_mₑ": 8.9, "hole_masses_by_direction_mₑ": {"in the ab plane": 7.9, "along c": 12}, "hole_density_of_states_mass_mₑ": 15, "effective_density_of_valence_states_at_300_K_per_cm3": 1.4e+21, "valence_top_at": "near k = (0.41, −0.2, 0.03)", "distance_to_the_next_valence_band_eV": 0.0}, "structure": {"cell": {"a": 7.457, "c": 13.78}, "sites": [["Rb", "2b", 0, 0, 0], ["Pb", "2c", "1/3", "2/3", 0.25], ["Sc", "2d", "2/3", "1/3", 0.25], ["Br", "12i", 0.036, 0.3905, 0.6358]], "relaxed_in": "r²SCAN+rVV10", "starting_structure": "a calculated one from the Alexandria database"}, "ground_state": {"method": "r²SCAN+rVV10", "program": "dft", "energy_above_hull_meV_per_atom": 41, "magnetic_order": "none"}, "notes_on_the_results": {"notes": ["Electrons, whose edge lies at a point near k = (0.41, −0.2, 0.03): 31.6 mₑ in the ab plane and 55 along c, with a harmonic mean of 36.9. Their density-of-states mass, with all bands and valleys, is 28.6 mₑ. At the edge's own wavevector, the next band lies 0.01 eV higher. Among the states within 0.1 eV of the edge, that vertical distance falls to zero.", "A check of the slopes at some points suggests that the interpolation makes the electrons about 12% too heavy."], "on_the_method": {"known_error": "We have no test on bands as narrow as its electrons' and holes', whose masses depend strongly on the functional, and whose real carriers often hop as small polarons."}}, "run_times": {"this_property": ["r²SCAN+rVV10 single point with band energies, 5 runs (18 atoms, 18 k-points): from 8 s (bands at 17 k-points) to 46 s (bands at 320 k-points) on 16 vCPUs (Intel Xeon), summing to 2.1 min.", "r²SCAN+rVV10 single point with band energies (18 atoms, 18 k-points, bands at 2 k-points): 14 s on 4 vCPUs (Intel Xeon).", "BoltzTraP2, band interpolation and Boltzmann transport (18 atoms, 9 bands, 165 irreducible k-points): 5 s on 4 vCPUs (AMD EPYC).", "Together these used 36 vCPU-minutes."]}}